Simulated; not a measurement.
{"formula": "La4CN", "space_group": "P2/m", "property": "electric field gradients and quadrupole couplings", "method": {"name": "r²SCAN+rVV10", "program": "dft", "known_error": "In our tests on 74 crystals, none a known magnet or with a U, 83 quadrupole couplings lay typically 10% from the measured ones, but small ones can be far off, and in four salts with nearly degenerate d orbitals Fe's Mössbauer splittings were mostly 1.6 to 3 times too large."}, "notes": ["The gradients are for atoms at rest. Vzz is the tensor's principal value of largest size. A coupling is the size of eQVzz/h, for the isotope's tabulated quadrupole moment Q (Stone, IAEA, INDC(NDS)-0833, 2021). A site's number counts its element's sites in the structure's order.", "The gradients are those of the magnetic state, whose order, uneven filling of the orbitals or slight distortion can give a site a gradient or an asymmetry that the structure's symmetry forbids. Where it makes a site's atoms differ, the largest is given. An NQR line leaves out the hyperfine field of that order, which would split it.", "The remaining notes are on the crystal's structure and ground state.", "r²SCAN+rVV10 can give a metal moments that are too large, or that the real one lacks, and can choose the wrong order."], "caution": "Some of these results are doubtful; see the notes after them.", "values": {"sites": {"La1": {"Vzz_1e21_V_per_m2": 7.54, "asymmetry": 0.84, "isotope": "139La", "quadrupole_coupling_size_MHz": 37.5, "highest_NQR_line_MHz": 7.44}, "La2": {"Vzz_1e21_V_per_m2": -7.97, "asymmetry": 0.2, "isotope": "139La", "quadrupole_coupling_size_MHz": 39.7, "highest_NQR_line_MHz": 8.47}, "C": {"Vzz_1e21_V_per_m2": 0.26, "asymmetry": 0.13}, "N": {"Vzz_1e21_V_per_m2": -0.4, "asymmetry": 0.51, "Vzz_axis": "along a", "isotope": "14N", "quadrupole_coupling_size_MHz": 0.199, "highest_NQR_line_MHz": 0.175}}}, "structure": {"cell": {"a": 6.402, "b": 3.704, "c": 7.396, "beta": 115.07}, "sites": [["La", "2m", 0.2347, 0, 0.7875], ["La", "2n", 0.2746, 0.5, 0.2145], ["C", "1a", 0, 0, 0], ["N", "1e", 0.5, 0.5, 0]], "relaxed_in": "r²SCAN+rVV10", "starting_structure": "a calculated one from the Alexandria database"}, "ground_state": {"method": "r²SCAN+rVV10", "program": "dft", "energy_above_hull_meV_per_atom": 3, "magnetic_order": "ferromagnetic", "kind_of_order_is_decided_in_this_method": false}, "notes_on_the_results": {"notes": ["By Löwdin's projections, N's p orbital along the axis of Vzz holds 1.35 electrons, and the two across it 1.34 each on average. These counts move charge from anions to cations, so they compare only between sites with like neighbours, and to about 0.03 electron. In our tests an imbalance of under 0.2 electron followed the gradient poorly.", "At La1, La2 and C, a coarser mesh of k-points may change the gradient by up to a quarter, or by 0.04 × 10²¹ V/m² where it is small.", "Where the asymmetry is near 1, Vzz's sign and axis say little.", "The remaining notes are on the crystal's structure and ground state.", "The crystal's strongest bonds, judged by their lengths, formed layers before its relaxation, and now form a three-dimensional network."]}, "run_times": {"this_property": ["r²SCAN+rVV10 single point with electric field gradients, 2 runs (6 atoms, spin-polarised): 63 s (1,260 k-points) and 1.7 min (2,376 k-points) on 16 vCPUs (AMD EPYC).", "r²SCAN+rVV10 single point (6 atoms, 616 k-points, spin-polarised): 64 s on 16 vCPUs (AMD EPYC).", "Together these used 62 vCPU-minutes."]}}